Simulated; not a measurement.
{"formula": "Ba3YPtRuO9", "space_group": "C2/m", "property": "altermagnetism and spin splitting", "method": {"name": "r²SCAN", "program": "dft", "known_error": "Its classing of a given order agreed with a second analysis for all 137 antiferromagnets in our tests, so it is as sure as the calculated order and structure."}, "notes": ["These values belong to the calculated collinear order, which may well not be the real one, and another order would have others.", "In the calculated order, spins are parallel out to 5.72 Å, and opposed in all of the Ru–Ru pairs at 5.73 Å and in 2/3 at 5.89 Å. The real crystal's pattern can be another.", "The values leave out spin–orbit coupling.", "The remaining notes are on the crystal's structure and ground state.", "With spin–orbit coupling a gap in r²SCAN is usually too narrow, so it needn't be nearer the real one than the gap without.", "The magnetic orders were compared without spin–orbit coupling, which is strong on Ru, and can change which is lowest.", "r²SCAN can choose the wrong magnetic order, or give one to a crystal that really has none."], "caution": "The crystal's structure or ground state is in some doubt; see the notes after the results.", "structure": {"cell": {"a": 10.204, "b": 5.895, "c": 14.769, "beta": 91.3}, "sites": [["Ba", "4i", 0.0027, 0, 0.242], ["Ba", "4i", 0.3303, 0, 0.3988], ["Ba", "4i", 0.3365, 0, 0.0847], ["Y", "2a", 0, 0, 0], ["Y", "2c", 0, 0, 0.5], ["Pt", "4i", 0.3282, 0, 0.8365], ["Ru", "4i", 0.3394, 0, 0.656], ["O", "4i", 0.1658, 0, 0.9079], ["O", "4i", 0.1904, 0, 0.5752], ["O", "4i", 0.4841, 0, 0.7517], ["O", "8j", 0.075, 0.2634, 0.4088], ["O", "8j", 0.096, 0.2622, 0.0834], ["O", "8j", 0.2424, 0.2746, 0.2592]], "relaxed_in": "r²SCAN", "starting_structure": "a calculated one from the Materials Project"}, "values": {"is_altermagnet": false, "largest_spin_moment_within_a_sphere_μB": 1.47}, "ground_state": {"method": "r²SCAN", "program": "dft", "energy_above_hull_meV_per_atom": 8, "magnetic_order": "antiferromagnetic"}, "notes_on_the_results": {"notes": ["It isn't an altermagnet, since a translation takes one spin's atoms to the other's, which makes the two spins' bands the same at every k-point. None of the orders that were searched is one.", "The remaining notes are on the crystal's structure and ground state.", "The crystal's relaxation began in space group P-3m1 with 30 atoms in the primitive cell, and didn't keep that symmetry.", "The ground state's band edges weren't searched for again with spin–orbit coupling, so its gap with that may be too wide.", "Without a U, the gap in r²SCAN of a compound with moments on an open d shell can be several times too narrow."]}}